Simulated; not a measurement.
{"subject": "SnO₂ with I on 2.08% of the O sites (1.1×10²¹ cm⁻³)", "series": ["Dopants on 2.08% of the O sites of SnO₂ (1.1×10²¹ cm⁻³)", "I on O in SnO₂"], "host": {"name": "SnO₂", "space_group": "P4_2/mnm", "conventional_vectors_ang": {"a": [4.759, 0.0, 0.0], "b": [0.0, 4.759, 0.0], "c": [0.0, 0.0, 3.201]}, "about": "Its lattice was relaxed beforehand in our DFT code, with r²SCAN.", "conduction_edge_at": "Γ", "valence_edge_at": "Γ"}, "cell": {"about": "One neutral dopant in a periodic cell with the undoped lattice, so the dopants form an ordered array, all of them substitutional, with no pairs, clusters or compensating defects. It doesn't show whether so much can be dissolved, or how much of it would be active in a real sample. In particular, one neutral dopant can't form a negative DX centre by taking another's electron.", "formula": "Sn24O47I", "nearest_dopants_apart_ang": 9.5, "vectors_ang": [[0.0, 9.519, 0.0], [-9.519, 0.0, 0.0], [4.759, 4.759, 9.603]]}, "structure": {"method": "r²SCAN in VASP 6.6.1 (our patched build), on a k-mesh of 3×3×3, through Γ, with our own optimiser. PBEsol first relaxed 6 starts with no symmetry in a cell of 72 atoms: the dopant on its site, with its neighbours moved out or in, with a bond broken in either of two ways, and shaken. r²SCAN then relaxed the lowest few there, each with the symmetry that it nearly had, and the best once more with no symmetry and a bond stretched. A form with less symmetry is taken only if it's lower by about 0.03 eV. In r²SCAN, a dopant whose valence differs from the replaced atom's began with a moment, and unless one is given lost it, or was lower without it. A hybrid's own relaxation, which wasn't run, might trap a carrier that this leaves free.", "site": "O site, beside 3 Sn", "point_group": "m", "keeps_the_site's_symmetry": false, "dopant's_move_ang": 0.66, "bonds_ang": ["Sn 2.522", "Sn 2.605", "Sn 2.605"], "the_replaced_atom's_bonds_ang": ["Sn 2.058", "Sn 2.067", "Sn 2.067"], "atoms_near_the_dopant_ang": ["I 0.000 0.000 0.000", "Sn -2.324 -0.981 0.000", "Sn 0.791 1.745 1.765", "Sn 0.791 1.745 -1.765", "O -1.042 -1.951 1.601", "O -1.042 -1.951 -1.601", "O 2.275 0.213 1.629", "O 2.275 0.213 -1.629", "O 1.603 -2.394 0.000", "O 1.523 2.535 0.000", "Sn 3.069 -0.890 0.000", "O -2.779 0.055 1.666", "O -2.779 0.055 -1.666", "O -0.247 0.598 -3.192", "O -0.247 0.598 3.192", "O -0.823 2.978 1.613", "O -0.823 2.978 -1.613", "Sn 0.565 -3.261 1.605", "Sn 0.565 -3.261 -1.605", "Sn -1.747 -0.882 -3.196", "Sn -1.747 -0.882 3.196", "O -3.218 2.421 0.000", "O 1.503 -2.267 3.158", "O 1.502 -2.267 -3.158"], "other_forms": [{"energy_over_it_eV": 0.24, "site": "O site, beside 3 Sn", "point_group": "mm2", "keeps_the_site's_symmetry": true, "dopant's_move_ang": 0.11, "bonds_ang": ["Sn 2.472", "Sn 2.553", "Sn 2.553"]}], "notes": ["Another site or form lies close, and the other methods might prefer it."]}, "lattice_strain": {"method": "r²SCAN in VASP 6.6.1 (our patched build): the doped cell's stress, less the undoped cell's and corrected for the plane waves' cutoff and the forces left on its atoms, over the host's stiffness. This is the strain that would free the cell, to first order, averaged over the dopant's orientations. It includes the free carriers' own effect. The bands below are at the undoped lattice, and the gap's further change is the undoped host's under this strain, in r²SCAN.", "known_error": "Against measured lattices, for 17 dopants in Si, Ge, diamond, GaAs, GaSb and two oxides, the median error in the strain over the dopants' density was 0.25 Å³, or 9%, with every sign right, which passed our check. In those oxides, Nb's in SrTiO₃ was 1% too large, and Sn's in In₂O₃ 37% too small. It has no layered host.", "mean_linear_strain_percent": 1.136, "by_axis_percent": {"across c": 1.287, "along c": 0.835}, "linear_strain_over_the_dopants'_density_ang3": 9.89, "gap's_further_change_eV": -0.383}, "bands": {"method": "Each method is a self-consistent run in VASP 6.6.1 (our patched build) on the structure above, with a Gaussian smearing of 0.08 eV and no spin–orbit coupling. Our own script unfolds its orbitals by projecting them on the host's Bloch states. A doped cell's band edge is where most of the weight of the host's edge state has gone, so the dopant's own states may lie in the gap beyond it. Where the dopant splits degenerate states, an edge or valley is the mean of those that fold onto one k-point of the cell. Changes are from the same cell with no dopant, and an edge's own shift is against the mean potential at the cores of the host's atoms beyond the dopant's neighbours. A share on an atom is that of the weight within all the atoms' spheres. Carriers count as free where over half of their orbital (or 35%, if that gives a whole number of them) lies on the host's few states nearest the edge, or nearly all on its nearest dozen, and the edge itself holds some. Two filled orbitals that share one such state evenly count as one. The plane waves reach 430 eV, with the PAW files I_GW, O_GW and Sn_d. The undoped host's Fermi surface for that many carriers comes from fine k-meshes of its primitive cell, in the same method, at 0 K, and gives the rigid bands' values. The unfolded band's shift and slope at one pair of k-points then give the values with the dopant, and those with the same carriers in a uniform background in its place. Those points lie away from the array's Bragg planes, on HSE06's surface for the nearest of 0.5, 1, 2 or 3 carriers in the cell. An ordered array also slows an orbital just by mixing in the host's states that it folds nearby, as a random alloy wouldn't. So the slope is divided by that which the same mixture of up to 14 of the nearest would have in the rigid bands. The Fermi level and the edges keep the array's repulsion between those states, except among nearly level ones, whose mean is taken. The optical mass is ne²/ε₀ωp², with ωp unscreened, so a measured plasma edge lies lower by about √ε∞. It has no enhancement by phonons. None of these functionals has the carriers' dynamical screening, which narrows a real doped crystal's gap, and only the hybrid has part of their exchange. The absorption edge is the lowest vertical transition that the carriers don't block, whether or not it's allowed, with no excitons or band tails. The band that holds no carriers is taken to shift as its edge does. The array folds host states near the conduction edge onto each other, and the dopant's self-consistent potential mixes them. The scattering potential is the root-mean-square matrix element between those that first become nearly level, about 1.50 eV from the edge and 0.65 Å⁻¹ apart, times the cell's volume. Where a second band is nearly level at the same wavevector, the mean includes the element with it too, which may be zero by symmetry. In the Born approximation the rate of scattering between them goes as its square. It isn't a mobility, and says nothing of scattering between other states. It's left out where the dopant mixes them strongly with further levels. Levels are from the doped cell's valence edge, and their ranges are over the k-points that were run. The dopant's own are the states with over a quarter of their weight on it, within the energies that were looked at.", "known_error": "The masses missed our check against measured plasma energies: for 10 pairs of host and dopant, HSE06's median error was 32%, and the meta-GGAs' 19 to 34%. In HSE06, Mo in In₂O₃ got no mass, and counts as a miss. P in Ge was within 1%, Sn in In₂O₃ about 10% too light, C in GaAs 45% too heavy, and Nb in SrTiO₃ 65% too light. Two labs' masses for Al in ZnO themselves differ by a factor of 1.8. The rise of the absorption edge, or of the Fermi level over the valence edge, missed our check: for 10 donors in oxides and GaN, HSE06's was always above the measured one, by a median of 0.24 eV, or 82%, and the meta-GGAs' by 0.23 to 0.29 eV. It had the right order in 39 of the 41 pairs of one lab's samples that differ by over 0.05 eV. The gap's narrowing by carriers missed our check: for Si in β-Ga₂O₃ and Zn in GaAs, HSE06 gave only about 12% of that inferred from measurements, and the meta-GGAs about 5%. In our tests on F in ZnO and Al in Si, a cutoff of 620 eV with finer grids moved the meta-GGAs' change of gap, Fermi level and mass by at most 1%. For Al in 54 atoms of Si, a finer k-mesh moved HSE06's by 3%, 1% and under 1%. The array's shape matters. For 147 dopants in two shapes of cell, scaled to one concentration, r²SCAN's change of gap differed by a median of 0.012 eV (28% of it), and for one in ten by over 0.04 eV, or more than its own size. Between two shapes of cell, for 120 donors and acceptors in r²SCAN, the dopant's effect on the Fermi level differed by a median of 0.006 eV (2% of its depth), and for one in ten by over 0.04 eV (9%). Its effect on the mass differed by under 4% of the mass for nine in ten.", "HSE06, a screened hybrid": {"k_mesh": "2×2×2, shifted off Γ", "spin": "It was run without spin.", "outcome": "Each dopant gives 1 free electron to the host's conduction band, or 1.1×10²¹ cm⁻³.", "undoped_gap_eV": 2.828, "gap_change_eV": 0.025, "conduction_edge": {"shift_eV": -0.081, "weight_kept_percent": 96, "on_the_dopant_percent": 2.1}, "valence_edge": {"shift_eV": -0.106, "weight_kept_percent": 77, "on_the_dopant_percent": 3.1}, "free_electrons": {"with_the_dopant": {"fermi_level_above_the_conduction_edge_eV": 1.359, "fermi_level_above_the_valence_edge_eV": 4.212, "absorption_edge's_rise_eV": 1.574, "optical_mass_in_electron_masses": 0.379, "unscreened_plasma_energy_eV": 2.05}, "undoped_in_a_uniform_background": {"gap_change_eV": -0.113, "fermi_level_above_the_conduction_edge_eV": 1.356, "absorption_edge's_rise_eV": 1.434, "optical_mass_in_electron_masses": 0.377, "unscreened_plasma_energy_eV": 2.05}, "undoped_with_rigid_bands": {"fermi_level_above_the_conduction_edge_eV": 1.317, "absorption_edge's_rise_eV": 1.507, "optical_mass_in_electron_masses": 0.386, "optical_mass_by_axis": {"across c": 0.416, "along c": 0.338}, "unscreened_plasma_energy_eV": 2.03, "states_at_the_fermi_level_per_eV_cm3": 1.7e+21}}, "band_at_the_fermi_surface": {"slope_over_the_undoped_band's": 1.02, "with_only_the_seven_nearest_put_down_to_the_array": 1.02, "with_the_array's_own_slowing": 1.0, "weight_kept_percent": 91, "on_the_dopant_percent": 2.5, "mostly_in_its_shell": "p", "on_the_replaced_atom_when_undoped_percent": 0.9}, "scattering_potential_for_electrons_eV_ang3": 110.0, "impurity_bands_in_the_gap": [{"mean_eV": 0.43, "range_eV": [0.29, 0.58], "filled_percent": 100, "on_the_dopant_percent": 31, "on_its_neighbours_percent": 5, "can_hold_electrons": 6}], "dopant's_own_levels": [{"shell": "p", "lies": "in the gap", "mean_eV": 0.44, "range_eV": [0.29, 0.58], "filled_percent": 100, "on_the_dopant_percent": 31}], "energies_looked_at_eV": [-1.1, 6.4], "notes": ["The dopant's effect on the Fermi level's depth is uncertain, as another method's note shows."]}, "r²SCAN, a meta-GGA": {"k_mesh": "4×4×4, shifted off Γ", "spin": "It was run without spin.", "outcome": "Each dopant gives 1 free electron to the host's conduction band, or 1.1×10²¹ cm⁻³.", "undoped_gap_eV": 1.787, "gap_change_eV": 0.176, "conduction_edge": {"shift_eV": 0.03, "weight_kept_percent": 95, "on_the_dopant_percent": 2.3}, "valence_edge": {"shift_eV": -0.146, "weight_kept_percent": 60, "on_the_dopant_percent": 8.8, "split_between": [{"shift_eV": -0.146, "weight_percent": 60}, {"shift_eV": 0.039, "weight_percent": 13}, {"shift_eV": 0.225, "weight_percent": 15}]}, "free_electrons": {"with_the_dopant": {"fermi_level_above_the_conduction_edge_eV": 1.296, "fermi_level_above_the_valence_edge_eV": 3.259, "absorption_edge's_rise_eV": 1.663, "optical_mass_in_electron_masses": 0.408, "unscreened_plasma_energy_eV": 1.97}, "undoped_in_a_uniform_background": {"gap_change_eV": -0.007, "fermi_level_above_the_conduction_edge_eV": 1.297, "absorption_edge's_rise_eV": 1.481, "optical_mass_in_electron_masses": 0.404, "unscreened_plasma_energy_eV": 1.98}, "undoped_with_rigid_bands": {"fermi_level_above_the_conduction_edge_eV": 1.293, "absorption_edge's_rise_eV": 1.484, "optical_mass_in_electron_masses": 0.405, "optical_mass_by_axis": {"across c": 0.435, "along c": 0.356}, "unscreened_plasma_energy_eV": 1.98, "states_at_the_fermi_level_per_eV_cm3": 1.8e+21}, "rigid_bands'_change_with_spin_orbit_coupling": {"fermi_level's_depth_eV": -0.001, "optical_mass_percent": 0}}, "band_at_the_fermi_surface": {"slope_over_the_undoped_band's": 0.99, "with_only_the_seven_nearest_put_down_to_the_array": 0.99, "with_the_array's_own_slowing": 0.98, "weight_kept_percent": 91, "on_the_dopant_percent": 2.6, "mostly_in_its_shell": "p", "on_the_replaced_atom_when_undoped_percent": 1.0}, "scattering_potential_for_electrons_eV_ang3": 100.0, "impurity_bands_in_the_gap": [{"mean_eV": 0.23, "range_eV": [0.08, 0.37], "filled_percent": 100, "on_the_dopant_percent": 25, "on_its_neighbours_percent": 4, "can_hold_electrons": 6}], "dopant's_own_levels": [{"shell": "p", "lies": "in the gap", "mean_eV": 0.33, "range_eV": [0.09, 0.37], "filled_percent": 100, "on_the_dopant_percent": 29}], "energies_looked_at_eV": [-1.2, 5.5], "notes": ["The dopant's effect on the Fermi level's depth is uncertain. Against the uniform background it's -0.00 eV by the sampled k-points, but -0.03 eV by the two cells' own k-meshes, of a depth of 1.30 eV."]}, "TASK, a meta-GGA made for band gaps": {"k_mesh": "4×4×4, shifted off Γ", "spin": "It was run without spin.", "outcome": "Each dopant gives 1 free electron to the host's conduction band, or 1.1×10²¹ cm⁻³.", "undoped_gap_eV": 2.653, "gap_change_eV": 0.123, "conduction_edge": {"shift_eV": -0.012, "weight_kept_percent": 96, "on_the_dopant_percent": 2.1}, "valence_edge": {"shift_eV": -0.135, "weight_kept_percent": 65, "on_the_dopant_percent": 6.9, "split_between": [{"shift_eV": -0.135, "weight_percent": 65}, {"shift_eV": 0.103, "weight_percent": 11}, {"shift_eV": 0.301, "weight_percent": 11}]}, "free_electrons": {"with_the_dopant": {"fermi_level_above_the_conduction_edge_eV": 1.218, "fermi_level_above_the_valence_edge_eV": 3.994, "absorption_edge's_rise_eV": 1.535, "optical_mass_in_electron_masses": 0.415, "unscreened_plasma_energy_eV": 1.96}, "undoped_in_a_uniform_background": {"gap_change_eV": -0.021, "fermi_level_above_the_conduction_edge_eV": 1.215, "absorption_edge's_rise_eV": 1.388, "optical_mass_in_electron_masses": 0.412, "unscreened_plasma_energy_eV": 1.96}, "undoped_with_rigid_bands": {"fermi_level_above_the_conduction_edge_eV": 1.21, "absorption_edge's_rise_eV": 1.403, "optical_mass_in_electron_masses": 0.413, "optical_mass_by_axis": {"across c": 0.442, "along c": 0.366}, "unscreened_plasma_energy_eV": 1.96, "states_at_the_fermi_level_per_eV_cm3": 1.8e+21}}, "band_at_the_fermi_surface": {"slope_over_the_undoped_band's": 1.0, "with_only_the_seven_nearest_put_down_to_the_array": 0.99, "with_the_array's_own_slowing": 0.98, "weight_kept_percent": 90, "on_the_dopant_percent": 2.7, "mostly_in_its_shell": "p", "on_the_replaced_atom_when_undoped_percent": 0.9}, "scattering_potential_for_electrons_eV_ang3": 120.0, "impurity_bands_in_the_gap": [{"mean_eV": 0.29, "range_eV": [0.14, 0.44], "filled_percent": 100, "on_the_dopant_percent": 26, "on_its_neighbours_percent": 4, "can_hold_electrons": 6}], "dopant's_own_levels": [{"shell": "p", "lies": "in the gap", "mean_eV": 0.35, "range_eV": [0.14, 0.44], "filled_percent": 100, "on_the_dopant_percent": 28}], "energies_looked_at_eV": [-1.2, 6.3], "notes": ["The dopant's effect on the Fermi level's depth is uncertain. Against the uniform background it's +0.00 eV by the sampled k-points, but -0.03 eV by the two cells' own k-meshes, of a depth of 1.22 eV."]}, "LAK, a meta-GGA made for gaps and bonding": {"k_mesh": "4×4×4, shifted off Γ", "spin": "It was run without spin.", "outcome": "Each dopant gives 1 free electron to the host's conduction band, or 1.1×10²¹ cm⁻³.", "undoped_gap_eV": 2.197, "gap_change_eV": 0.174, "conduction_edge": {"shift_eV": 0.03, "weight_kept_percent": 95, "on_the_dopant_percent": 2.0}, "valence_edge": {"shift_eV": -0.144, "weight_kept_percent": 62, "on_the_dopant_percent": 8.3, "split_between": [{"shift_eV": -0.144, "weight_percent": 62}, {"shift_eV": 0.036, "weight_percent": 12}, {"shift_eV": 0.242, "weight_percent": 14}]}, "free_electrons": {"with_the_dopant": {"fermi_level_above_the_conduction_edge_eV": 1.254, "fermi_level_above_the_valence_edge_eV": 3.625, "absorption_edge's_rise_eV": 1.62, "optical_mass_in_electron_masses": 0.41, "unscreened_plasma_energy_eV": 1.97}, "undoped_in_a_uniform_background": {"gap_change_eV": -0.002, "fermi_level_above_the_conduction_edge_eV": 1.253, "absorption_edge's_rise_eV": 1.443, "optical_mass_in_electron_masses": 0.407, "unscreened_plasma_energy_eV": 1.97}, "undoped_with_rigid_bands": {"fermi_level_above_the_conduction_edge_eV": 1.25, "absorption_edge's_rise_eV": 1.442, "optical_mass_in_electron_masses": 0.408, "optical_mass_by_axis": {"across c": 0.438, "along c": 0.358}, "unscreened_plasma_energy_eV": 1.97, "states_at_the_fermi_level_per_eV_cm3": 1.8e+21}}, "band_at_the_fermi_surface": {"slope_over_the_undoped_band's": 0.99, "with_only_the_seven_nearest_put_down_to_the_array": 0.99, "with_the_array's_own_slowing": 0.98, "weight_kept_percent": 91, "on_the_dopant_percent": 2.4, "mostly_in_its_shell": "p", "on_the_replaced_atom_when_undoped_percent": 0.9}, "scattering_potential_for_electrons_eV_ang3": 110.0, "impurity_bands_in_the_gap": [{"mean_eV": 0.23, "range_eV": [0.08, 0.39], "filled_percent": 100, "on_the_dopant_percent": 25, "on_its_neighbours_percent": 5, "can_hold_electrons": 6}], "dopant's_own_levels": [{"shell": "p", "lies": "in the gap", "mean_eV": 0.35, "range_eV": [0.33, 0.38], "filled_percent": 100, "on_the_dopant_percent": 30}], "energies_looked_at_eV": [-1.2, 5.9], "notes": ["The dopant's effect on the Fermi level's depth is uncertain. Against the uniform background it's +0.00 eV by the sampled k-points, but -0.03 eV by the two cells' own k-meshes, of a depth of 1.25 eV."]}, "agreement": "The methods agree on the number of free carriers. At the undoped lattice the gap widens in HSE06, r²SCAN, TASK and LAK. Against the rigid bands', the optical mass changes by no more than 8% in HSE06, r²SCAN, TASK and LAK."}, "run_times": ["PBEsol relaxation of a doped cell in VASP, 6 runs (72 atoms): 361 to 909 s each on 8 vCPUs (AMD EPYC).", "r²SCAN relaxation of a doped cell in VASP, 3 runs (72 atoms): 1,443 to 3,067 s each on 32 vCPUs (AMD EPYC, Intel Xeon).", "r²SCAN bands of the doped cell in VASP (72 atoms): 877 s on 32 vCPUs (AMD EPYC).", "r²SCAN stress of the doped cell in VASP (72 atoms): 1,555 s on 32 vCPUs (Intel Xeon).", "r²SCAN stress of the undoped cell in VASP (72 atoms): 1,057 s on 32 vCPUs (AMD EPYC).", "r²SCAN bands of the undoped cell in VASP (72 atoms): 1,164 s on 32 vCPUs (AMD EPYC).", "r²SCAN bands of the undoped cell with carriers in a uniform background in VASP (72 atoms): 781 s on 32 vCPUs (AMD EPYC).", "TASK bands of the doped cell in VASP (72 atoms): 1,287 s on 32 vCPUs (AMD EPYC).", "TASK bands of the undoped cell in VASP (72 atoms): 666 s on 32 vCPUs (AMD EPYC).", "TASK bands of the undoped cell with carriers in a uniform background in VASP (72 atoms): 576 s on 32 vCPUs (AMD EPYC).", "LAK bands of the doped cell in VASP (72 atoms): 2,906 s on 32 vCPUs (AMD EPYC).", "LAK bands of the undoped cell in VASP (72 atoms): 1,071 s on 32 vCPUs (Intel Xeon).", "LAK bands of the undoped cell with carriers in a uniform background in VASP (72 atoms): 673 s on 32 vCPUs (AMD EPYC).", "HSE06 bands of the doped cell in VASP (72 atoms): 7,301 s on 32 vCPUs (Intel Xeon).", "HSE06 bands of the undoped cell in VASP (72 atoms): 6,934 s on 32 vCPUs (AMD EPYC).", "HSE06 bands of the undoped cell with carriers in a uniform background in VASP (72 atoms): 5,970 s on 32 vCPUs (AMD EPYC)."]}